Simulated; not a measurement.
{"formula": "Y3Fe7Cu2", "space_group": "R-3m", "property": "orbital make-up of the electronic states", "method": {"name": "r²SCAN, with Löwdin's projections of the states", "program": "our DFT code", "known_error": "In our tests on 61 crystals, our DFT code and VASP agreed within 0.05 eV on a centre and 1 point on a share nine times in ten, but another choice of orbitals often changes a share by 10 to 60% of itself, and typically moves a centre by 0.1 eV, or by 0.3 for an early metal's d and 0.7 for a metal's p."}, "notes": ["Our DFT code projects the states on free atoms' orbitals, made orthogonal by Löwdin's method, and our own script averages over energy, so counts and shares are approximate.", "A shell's centre is the mean energy of the middle 80% of its filled states, over all its element's atoms, and its marks are the means around their 10% and 90% points. Its count includes its share of the bonds, so a formally empty shell has one too.", "Energies are from the Fermi level, and states are counted down to −12 eV, or −17 for Y 4d. A shell may have gaps between its marks, so its centre is a mean and needn't be a level. Weight in a distant band can pull a mark far out, and the centre too.", "Densities of states are of both spins, and are converged to about 5%, except beside narrow peaks and in dips. Those at the Fermi level are averaged over about 0.1 eV, so beside a steep edge they take in its tail.", "The rest of the states lies in shells that aren't named, such as most elements' outer s, or in no orbital, as between the atoms. Most metals' empty p shells aren't projected on, so their neighbours' counts and shares take in part of that weight.", "The d shell of Y is wide enough to take in part of the neighbours' states, so its weight in the filled states and at the Fermi level can be too high.", "The remaining notes are on the crystal's structure and ground state.", "r²SCAN puts the magnetic metals Cr, Fe and Co too low in energy beside many of their compounds, so one that has been made can seem unstable, most of all where that element is among its competing phases.", "r²SCAN can give a metal moments that are too large, or that the real one lacks, and can choose the wrong order."], "caution": "The crystal's structure or ground state is in some doubt; see the notes after the results.", "values": {"filled_shells": {"Y 4d": {"electrons_per_atom": 2.4, "centre_eV": -2.07, "lower_mark_eV": -4.5, "upper_mark_eV": -0.4}, "Fe 3d": {"electrons_per_atom": 6.7, "centre_eV": -2.37, "lower_mark_eV": -4.0, "upper_mark_eV": -0.6}, "Cu 3d": {"electrons_per_atom": 9.7, "centre_eV": -3.42, "lower_mark_eV": -4.3, "upper_mark_eV": -2.3}}, "states_at_the_fermi_level_per_eV_per_atom": 0.72, "mean_states_per_eV_per_atom_in_ranges_from_the_fermi_level": {"−1.5 to 0 eV": 1.09, "−0.3 to 0 eV": 0.62, "0 to 0.3 eV": 0.8, "0 to 1.5 eV": 0.74}, "shares_at_the_fermi_level_percent": {"Fe 3d": 52, "Y 4d": 22, "Cu 3d": 4, "the rest": 22}, "states_at_the_fermi_level_per_eV_per_atom_of_its_element": {"Y 4d": 0.62, "Fe 3d": 0.64, "Cu 3d": 0.17}}, "structure": {"cell": {"a": 5.107, "c": 25.104}, "sites": [["Y", "3a", 0, 0, 0], ["Y", "6c", 0, 0, 0.1415], ["Fe", "3b", 0, 0, 0.5], ["Fe", "18h", 0.1686, 0.8314, 0.2505], ["Cu", "6c", 0, 0, 0.3321]], "relaxed_in": "r²SCAN", "starting_structure": "a calculated one from the Alexandria database"}, "ground_state": {"method": "r²SCAN", "program": "our DFT code", "energy_above_hull_meV_per_atom": 104, "magnetic_order": "ferromagnetic", "kind_of_order_is_decided_in_this_method": false}, "notes_on_the_results": {"notes": ["Within 1.5 eV of the Fermi level the density of states, per eV and atom and averaged over about 0.1 eV, is highest (1.73) at −0.75 eV. It stays above half of that from −1.23 to −0.28 eV. Within 1.5 eV of the Fermi level it is lowest (0.56) at +0.85 eV.", "The remaining notes are on the crystal's structure and ground state.", "The magnetic order is undecided, since the lowest states are too close to rank with confidence."]}, "run_times": {"this_property": ["Our DFT code, r²SCAN single point with density of states (12 atoms, 8×8×8 k-mesh, 15×15×15 k-mesh for the density of states, spin-polarised): 58 s on 16 vCPUs (AMD EPYC)."]}}